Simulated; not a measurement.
{"formula": "Zr3Ag2Ga4", "space_group": "C2/m", "property": "electric field gradients and quadrupole couplings", "method": {"name": "r²SCAN", "program": "dft", "known_error": "In our tests on 74 crystals, 83 quadrupole couplings of various elements lay typically 10% from the measured ones, and within 25% four times in five, though small ones can be far off."}, "notes": ["The gradients are for atoms at rest. Vzz is the tensor's principal value of largest size. A coupling is the size of eQVzz/h, for the isotope's tabulated quadrupole moment Q (Stone, IAEA, INDC(NDS)-0833, 2021). A site's number counts its element's sites in the structure's order."], "caution": "Some of these results are doubtful; see the notes after them.", "structure": {"cell": {"a": 10.018, "b": 4.389, "c": 8.266, "beta": 116.51}, "sites": [["Zr", "2a", 0, 0, 0], ["Zr", "4i", 0.3407, 0, 0.3252], ["Ag", "4i", 0.3719, 0, 0.7068], ["Ga", "4i", 0.062, 0, 0.3958], ["Ga", "4i", 0.2811, 0, 0.9481]], "relaxed_in": "r²SCAN", "starting_structure": "a calculated one from the Alexandria database"}, "values": {"sites": {"Zr1": {"Vzz_1e21_V_per_m2": -10.6, "asymmetry": 0.09, "isotope": "91Zr", "quadrupole_coupling_size_MHz": 45.1, "highest_NQR_line_MHz": 13.5}, "Zr2": {"Vzz_1e21_V_per_m2": -9.85, "asymmetry": 0.05, "isotope": "91Zr", "quadrupole_coupling_size_MHz": 41.9, "highest_NQR_line_MHz": 12.6}, "Ag": {"Vzz_1e21_V_per_m2": 4.83, "asymmetry": 0.02}, "Ga1": {"Vzz_1e21_V_per_m2": 6.52, "asymmetry": 0.82, "Vzz_axis": "at 84° to its shortest bond (to Ga)", "isotope": "69Ga", "quadrupole_coupling_size_MHz": 26.9, "highest_NQR_line_MHz": 14.9}, "Ga2": {"Vzz_1e21_V_per_m2": -4.13, "asymmetry": 0.67, "Vzz_axis": "towards a neighbouring Ag", "isotope": "69Ga", "quadrupole_coupling_size_MHz": 17.1, "highest_NQR_line_MHz": 9.16}}}, "ground_state": {"method": "r²SCAN", "program": "dft", "energy_above_hull_meV_per_atom": 104, "magnetic_order": "none"}, "notes_on_the_results": {"notes": ["By Löwdin's projections, Ga1's p orbital along the axis of Vzz holds 0.81 electrons, and the two across it 0.91 each on average; Ga2's p orbital along the axis of Vzz holds 0.91 electrons, and the two across it 0.81 each on average. These counts move charge from anions to cations, so they compare only between sites with like neighbours, and to about 0.03 electron. In our tests an imbalance of under 0.2 electron followed the gradient poorly.", "At Zr1, Zr2 and Ag, a coarser mesh of k-points may change the gradient by up to a quarter, or by 0.04 × 10²¹ V/m² where it is small.", "Where the asymmetry is near 1, Vzz's sign and axis say little."]}, "run_times": {"this_property": ["r²SCAN single point with electric field gradients, 2 runs (9 atoms): 11 s (1,344 k-points) and 42 s (2,673 k-points) on 16 vCPUs.", "r²SCAN single point (9 atoms, 576 k-points): 8 s on 16 vCPUs (AMD EPYC).", "Together these used 16 vCPU-minutes."]}}